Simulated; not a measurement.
{"formula": "NbBr5", "space_group": "P-1", "property": "lattice thermal conductivity", "of": {"temperature_K": 300}, "method": {"name": "the phonons' Boltzmann equation with three-phonon, four-phonon and isotope scattering, and wave-like tunnelling between branches, on forces from r²SCAN+rVV10", "program": "The DFT code, phono3py 4.13 and FourPhonon 1.3, with our own scripts for the force constants", "known_error": "Our test against measurement left out runs that failed such a check."}, "notes": ["An element's sites are numbered in the order in which the structure lists them.", "Wavevectors q are in the reciprocal axes of the conventional cell."], "caution": "Some of these results are doubtful; see the notes after them.", "structure": {"cell": {"a": 6.485, "b": 7.067, "c": 9.614, "alpha": 108.93, "beta": 90.89, "gamma": 116.15}, "sites": [["Nb", "2i", 0.1073, 0.2225, 0.2236], ["Br", "2i", 0.0763, 0.8139, 0.5621], ["Br", "2i", 0.1236, 0.6156, 0.8516], ["Br", "2i", 0.2479, 0.1873, 0.9547], ["Br", "2i", 0.3105, 0.0051, 0.2484], ["Br", "2i", 0.4559, 0.5861, 0.3348]], "relaxed_in": "r²SCAN+rVV10", "starting_structure": "a measured one from the Crystallography Open Database"}, "values": {"conductivity_W_per_m_K": null}, "ground_state": {"method": "r²SCAN+rVV10", "program": "dft", "energy_above_hull_meV_per_atom": 0, "magnetic_order": "none"}, "notes_on_the_results": {"notes": ["The conductivity isn't settled, since much of the heat would pass by tunnelling between modes, which this method overestimates in a crystal of weakly bound layers, chains or molecules.", "The solution itself came to 0.37 W/(m K), as a mean over directions. That and the figures below may be far off, and count as no values. The force constants were fitted to the forces in 142 randomly displaced supercells, with Born charges found by perturbation theory with r²SCAN.", "By direction, the solution came to 0.36 W/(m K) along a, 0.39 along b and 0.38 along c, and its principal values are 0.35, 0.38 and 0.39. The lowest lies 33° from a. Across weak bonds the value is the least sure: in three layered crystals, other random supercells moved it by 11 to 24%, and the ratio of the best direction to the worst by up to 37%. The middle principal value, 0.38, may be too high, since 22% of it is tunnelling between modes, which this method overestimates across weakly bound chains or molecules.", "The heat capacity is 1.30 MJ/(m³ K). In displacements as large as classical thermal motion's, the cubic forces are 18% of the harmonic ones. The strongest bonds set that figure, which says little of a loosely held atom. Over all the modes, most of which carry little heat, the phonons' widths are on average 4.4% of their frequencies. Four-phonon collisions make 22% of the scattering of those that carry the heat.", "Half of the heat is carried by phonons below 24 cm⁻¹, and nine tenths below 274, in a spectrum that reaches 314 and whose widest gap runs from 165 to 215. Half is carried by free paths of over 6.7 nm, in modes that hold 1.4% of the heat capacity. Half is carried by phonons that are faster than 1.2 km/s, and half by those that live longer than 5.4 ps. These medians follow whichever modes still carry the heat, so more scattering can raise them.", "By frequency, in steps of 50 cm⁻¹ from zero, the shares of the heat are 81, 3, 1, 1, 0 and 11%, with 3% above 300. By branch, counted from the lowest at each wavevector, the first 6 carry 19, 29, 25, 4, 2 and 1%, and the other 30 together 20%.", "These are the 8 modes with the largest shares of the heat on this mesh of 693 wavevectors, each with its number of equivalent wavevectors, its frequency, speed and lifetime, and their joint share: branch 3 at q = (0, 0, 1/7), ×2, 13 cm⁻¹, 2.3 km/s, 16 ps, 1.6%; branch 3 at q = (1/11, 0, 0), ×2, 12 cm⁻¹, 2.2 km/s, 18 ps, 1.6%; branch 2 at q = (0, 0, 1/7), ×2, 7 cm⁻¹, 1.5 km/s, 30 ps, 1.4%; branch 3 at q = (0, 1/9, 0), ×2, 14 cm⁻¹, 2.2 km/s, 14 ps, 1.3%; branch 3 at q = (1/11, −1/9, 0), ×2, 13 cm⁻¹, 2.2 km/s, 13 ps, 1.2%; branch 3 at q = (0, 1/9, −1/7), ×2, 16 cm⁻¹, 2.3 km/s, 10 ps, 1.2%; branch 2 at q = (1/11, 0, 0), ×2, 6 cm⁻¹, 1.4 km/s, 31 ps, 1.1%; branch 2 at q = (1/11, −1/9, 0), ×2, 9 cm⁻¹, 1.5 km/s, 23 ps, 1.1%. The modes nearest Γ also stand for the longer waves that the mesh misses, so their shares, and those of the lowest frequencies, depend on the mesh. The four-phonon rates are sampled at random, so the lifetime and share of a mode that is scattered mostly that way can be far off.", "It would be 34% higher without four-phonon scattering, the same with one isotope of each element, and the same by relaxation times, which treat every collision as resisting the flow. Tunnelling between modes gives 21% of it, or 0.08 W/(m K), which is left out of the shares of the heat above. Our own correction for the longest sound waves, which phono3py's mesh samples poorly, gives 8% of the conductivity. In grains of 100 nm, whose walls scatter every phonon, it is 0.34 W/(m K), or 92% as much. That includes 0.08 W/(m K) of tunnelling, which was calculated again with the walls' scattering added to the modes' widths. Of the heat in those grains, tunnelling aside, half is carried below 25 cm⁻¹ and nine tenths below 275, and the lowest three branches carry 71%. With tunnelling, the conductivity within such a grain is 0.33 W/(m K) along a, 0.35 along b and 0.35 along c. Tunnelling isn't calculated again for the mean values without four-phonon scattering and with one isotope of each element, but is held at 0.08 W/(m K).", "By the fitted force constants, the lowest optical mode at Γ is 34 cm⁻¹, with 78% of its kinetic energy on Br (22% on Br1 and 20% on Br4) and 22% on Nb; and the lowest mode of the waves that double the cell, at q = (0, 0, 1/2), is 20 cm⁻¹, with 81% of its kinetic energy on Br (18% on Br4 and 18% on Br2) and 19% on Nb. Under 40 cm⁻¹ the fit can be off by tens of cm⁻¹, and can hide a weak instability. A mode can be low because its atoms are heavy, so these shares needn't show which atom is held most loosely.", "At 300 K its phonons are strongly damped. Heat then also shifts their frequencies, which is left out, and can change the value by a third or more.", "A separate calculation of its harmonic spectrum, by frozen waves, found no imaginary mode at its own wavevectors.", "The remaining notes are on the crystal's structure and ground state.", "In our tests on crystals of molecules, so narrow a gap in r²SCAN+rVV10 was typically 25 to 40% narrower than HSE06's."]}, "run_times": {"this_property": ["Drawing of randomly displaced supercells: 2 s on 4 vCPUs (AMD EPYC).", "r²SCAN+rVV10 single point, 146 runs: from 5 s (36 atoms, 6 k-points) to 33 s (48 atoms, 6 k-points) on 16 vCPUs, summing to 27 min.", "r²SCAN DFPT permittivity and Born charges with their ground state (12 atoms, 48 k-points, further k-points of its own for the field's response): 23 s on 16 vCPUs (AMD EPYC).", "phono3py and FourPhonon, phonon Boltzmann transport with three-phonon scattering and randomly sampled four-phonon processes, after a fit of force constants to given forces (12 atoms, 693 three-phonon q-points): 10 min on 16 vCPUs (AMD EPYC).", "Together these used 10 vCPU-hours."]}}